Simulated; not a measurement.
{"material": "amorphous Ge₀.₇B₀.₃O₁.₁₃N₀.₄₈ on 4H-SiC", "family": "amorphous insulators on GaN and silicon carbide", "design": {"channel": "4H-SiC", "host": "Ge", "guest": "B", "share": 0.3, "nitrogen": 0.3}, "what": "band alignment of amorphous Ge₀.₇B₀.₃O₁.₁₃N₀.₄₈ on 4H-SiC(0001)", "method": "The line-up is the mean of 10 stacks in r²SCAN, and the insulator's edges are the median of 6 vibrating cells in dielectric-dependent PBE0. All were quenched with the learned potential PET-MAD. The channel's edges are HSE06's, with spin–orbit coupling. The code is our DFT code, but for the channel's lattice and spin–orbit shift and the permittivity, which are VASP's. The interfaces are abrupt, with no interlayer. A stack has a gap if r²SCAN gives it over 0.3 eV at its one k-point. The others are averaged in, and the barriers are unsound if they are the majority. The optical permittivity is from r²SCAN in VASP.", "check_against_measurements": {"summary": "Barriers for holes were compared with 18 photoemission values from three groups, mostly of simple oxides on GaN. A change of insulator within one group's values was 0.63 eV off, against 1.03 eV for predicting no change, but among the metal oxides alone it was hardly better than predicting no change. Barriers for electrons failed the same check (1.6 eV off, no better than no change), and oxynitrides, the interface's own dipole and the other properties are unchecked.", "properties": {"barrier for holes": {"bar": "missed, with an error in a change of 0.63 eV, where 0.5 was allowed and predicting no change gives 1.03", "least_change_taken_as_resolved": "0.65 eV"}}, "failed": {"barrier for electrons": "an error in a change of 1.63 eV, against a bar of 0.50 and 1.60 for predicting no change"}}, "known_limit": "Against 12 measured cases on GaN and SiC, ten of this method's conduction edges were within about 0.8 eV, as often high as low. MgO's was about 3 eV too low, and that of an oxide of Al and Ti 1.5 eV too high. So a change in the barrier for electrons between insulators was no better than predicting none.", "caveats": ["By our own rule, a cell is partly crystallised if its cations' strongest Bragg peak is over half a perfect crystal's. Glassy ones have 0.15 to 0.4 of it, and some lie between.", "The hybrid's gaps of these glasses can miss those of real films by about 2 eV either way. Silica's is 9.9 eV against a measured 8.9 (Afanas'ev and Stesmans, 2000), and MgO's barriers on GaN are 2.3 eV for holes and 0.1 for electrons, against a measured 1.2 and 2.8 (Supardan and colleagues, 2019)."], "percent_of_stacks_with_a_gap": 40.0, "channel_gap_ev": 3.137, "values": {"electron_barrier_ev": null, "hole_barrier_ev": null, "insulator_gap_ev": 5.318, "density_g_cm3": 3.543, "optical_permittivity": 2.986}, "standard_errors_of_sampling": {"electron_barrier_ev": 0.173, "hole_barrier_ev": 0.199, "insulator_gap_ev": 0.215, "density_g_cm3": 0.057, "optical_permittivity": 0.054}, "partly_crystallised_but_counted_with_the_rest": {"stacks": "0 of 10", "cells_of_the_glass": "0 of 6"}, "definitions": "The barrier for holes is the channel's valence edge less the insulator's, and that for electrons is the insulator's conduction edge less the channel's. By our own rule, the glass's valence edge passes over one filled level for every 20 anions, which in oxides usually puts it 0.2 to 0.7 eV under the highest, and with nitrogen can put it further. Its conduction edge passes over up to as many empty levels that are spread over fewer than ten atoms.", "notes_on_the_results": {"why_null": "Most of this design's stacks have no gap, so charge can cross their interfaces and pin the line-up. The mean barriers are left null, as are those of each stack with no gap."}, "run_times": ["r²SCAN and HSE06 on the channel's crystal in our DFT code (8 atoms): 8 s on 16 vCPUs (Intel Xeon).", "melt, quench and vibrations of the glass with PET-MAD, 6 runs (123 atoms): 2,557 to 3,940 s each on 4 vCPUs (AMD EPYC).", "r²SCAN relaxation of the glass in our DFT code, 6 runs (123 atoms): 211 to 598 s each on 16 vCPUs (Intel Xeon).", "levels of the glass in our DFT code, once with HSE06 and twice with dielectric-dependent PBE0, 6 runs (123 atoms): 546 to 910 s each on 16 vCPUs (Intel Xeon).", "melt and quench of the insulator on the channel with PET-MAD, 10 runs (301 atoms): 1,029 to 2,739 s each on 16 vCPUs (AMD EPYC, Intel Xeon).", "r²SCAN relaxation of the stack in our DFT code, 10 runs (397 atoms): 210 to 754 s each on 16 vCPUs (Intel Xeon)."]}